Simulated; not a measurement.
{"formula": "Pm2TeS2", "space_group": "P-3m1", "property": "electric field gradients and quadrupole couplings", "method": {"name": "r²SCAN+rVV10", "program": "our DFT code", "known_error": "In our tests on 74 crystals, 83 quadrupole couplings of various elements lay typically 10% from the measured ones, and within 25% four times in five, though small ones can be far off."}, "notes": ["The gradients are for atoms at rest. Vzz is the tensor's principal value of largest size. A coupling is the size of eQVzz/h, for the isotope's tabulated quadrupole moment Q (Stone, IAEA, INDC(NDS)-0833, 2021).", "Spin–orbit coupling is left out, which can move the gradients at and beside Te. In our tests it moved some heavy elements' by next to nothing, and Bi's in Bi₂Se₃ by over half.", "Any hyperfine field from the 4f moments of Pm is left out.", "The remaining notes are on the crystal's structure and ground state.", "Pm is calculated as trivalent, with its 4f electrons held in the core, so their moment and levels are left out. Its PAW file is pslibrary's, regenerated with an added f projector that was set by agreement with VASP.", "The gap in r²SCAN+rVV10 is typically 20 to 30% too narrow, by our tests.", "The ground state's values with spin–orbit coupling are our DFT code's without it, plus the changes that VASP finds in r²SCAN, since our DFT code can't add it with our PAW files that hold 4f electrons in the core."], "values": {"sites": {"Pm": {"Vzz_1e21_V_per_m2": null}, "Te": {"Vzz_1e21_V_per_m2": -2.53, "asymmetry": 0.0}, "S": {"Vzz_1e21_V_per_m2": -0.89, "asymmetry": 0.0, "Vzz_axis": "along c (towards a neighbouring Pm)", "isotope": "33S", "quadrupole_coupling_size_MHz": 1.49, "highest_NQR_line_MHz": 0.744}}}, "structure": {"cell": {"a": 4.592, "c": 7.71}, "sites": [["Pm", "2d", "1/3", "2/3", 0.2665], ["Te", "1a", 0, 0, 0], ["S", "2d", "1/3", "2/3", 0.6351]], "relaxed_in": "r²SCAN+rVV10", "starting_structure": "a guess, made by putting other elements into another crystal's structure, and relaxing or resizing it with learned potentials"}, "ground_state": {"method": "r²SCAN+rVV10", "program": "our DFT code", "energy_above_hull_meV_per_atom": 4, "magnetic_order_without_4f_moments": "none"}, "notes_on_the_results": {"notes": ["In 10²¹ V/m², Vzz comes out as +4.1 (asymmetry 0.00) at Pm. That isn't given as a value, since the 4f electrons are frozen as a round shell, which leaves out their own gradient.", "By Löwdin's projections, S's p orbital along the axis of Vzz holds 1.60 electrons, and the two across it 1.59 each on average. These counts move charge from anions to cations, so they compare only between sites with like neighbours, and to about 0.03 electron. In our tests an imbalance of under 0.2 electron followed the gradient poorly."]}, "run_times": {"this_property": ["Our DFT code, r²SCAN+rVV10 single point with electric field gradients (5 atoms, 320 k-points): 11 s on 4 vCPUs (Intel Xeon).", "Our DFT code, r²SCAN+rVV10 single point (5 atoms, 320 k-points): 13 s on 4 vCPUs (Intel Xeon).", "Together these used 96 vCPU-seconds."]}}